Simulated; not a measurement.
{"formula": "Ca3Mn4Ge4", "space_group": "I-43m", "property": "relaxed structure and formation energy", "method": {"name": "r²SCAN", "program": "dft", "known_error": "On magnetic metals in our tests, it missed measured formation enthalpies by 0.08 eV per atom and volumes by 2% on average. Its competing phases and elements may have used any of our builds. Put on one zero, their energies agreed within 0.13 meV per atom in nine of ten, but about one magnetic run in fifty ended in another state."}, "notes": ["A learned potential took the relaxation's first steps, and DFT finished it. No distortion of lower symmetry was looked for, except any that an order of spins or orbitals brings, so the crystal may be unstable against one.", "The hull is built from a list of measured and predicted phases of these elements, in the same method. Most of those were relaxed by a learned potential and then loosely by DFT, which in a few left the potential's cell as it was.", "In our tests the cohesive energies of 22 transition metals missed by 0.4 eV per atom on average, and a compound carries its elements' errors in proportion.", "The formation energy is relative to fcc Ca, antiferromagnetic δ-Mn (lower in r²SCAN than its usual form) and diamond Ge.", "Our list of phases has no other structure of this formula, so none was compared.", "r²SCAN can give a metal moments that are too large, or that the real one lacks, and can choose the wrong order.", "r²SCAN's large moments on Mn made several metals' volumes over 5% too large in our tests."], "caution": "Some of these results are doubtful; see the notes after them.", "values": {"formation_energy_eV_per_atom": -0.455, "energy_above_hull_meV_per_atom": 118, "cohesive_energy_eV_per_atom": 3.61, "band_gap_eV": 0.0, "states_at_fermi_level_per_eV_per_atom": 0.13, "unenhanced_sommerfeld_coefficient_mJ_per_K2_per_mol_of_atoms": 0.3, "density_g_per_cm3": 4.55, "volume_Å3_per_atom": 20.94, "magnetic_order": "antiferromagnetic", "kind_of_order_is_decided_in_this_method": true, "net_moment_μB_per_formula_unit": 0.0, "dimensions_of_bonding": 3, "is_polar": false, "nearest_neighbours_Å": {"Mn–Ge": 2.44, "Ca–Ge": 3.17}, "neighbours": {"Ca": "8 Ge (4 at 3.17 and 4 at 3.69 Å), 4 Mn at 3.19 Å and 4 Ca at 3.86 Å", "Mn": "4 Ge (1 at 2.44 and 3 at 2.55 Å), 3 Mn at 2.80 Å and 3 Ca at 3.19 Å", "Ge": "4 Mn (1 at 2.44 and 3 at 2.55 Å) and 6 Ca (3 at 3.17 and 3 at 3.69 Å)"}, "lowest_mixture_of_other_formulas": [{"formula": "CaMnGe", "space_group": "P4/nmm", "share_of_atoms": 0.545, "formation_energy_eV_per_atom": -0.62, "structure_is_from": "the Materials Project"}, {"formula": "CaMn2Ge2", "space_group": "I4/mmm", "share_of_atoms": 0.455, "formation_energy_eV_per_atom": -0.516, "structure_is_from": "the Materials Project"}], "energy_above_that_mixture_meV_per_atom": 118}, "structure": {"cell": {"a": 7.723}, "sites": [["Ca", "6b", 0, 0.5, 0.5], ["Mn", "8c", 0.128, 0.128, 0.128], ["Ge", "8c", 0.3102, 0.3102, 0.3102]], "relaxed_in": "r²SCAN", "before_relaxation": {"source": "a calculated one from the Alexandria database", "space_group": "I-43m", "cell": {"a": 7.479}, "sites": [["Ca", "6b", 0, 0.5, 0.5], ["Mn", "8c", 0.1148, 0.1148, 0.1148], ["Ge", "8c", 0.3018, 0.3018, 0.3018]]}}, "notes_on_the_results": {"notes": ["The states at the Fermi level are averaged over about 0.1 eV. Its bands overlap so little that this average may be what gives it most of them, so they and the Sommerfeld coefficient are only rough.", "In its magnetic order, a distortion strains the crystal by up to 0.9% and shifts atoms by up to 0.01 Å, which is averaged out in the structure that is given.", "It has no gap, as the valence and conduction bands overlap, by at least 0.07 eV."]}, "run_times": {"relaxation_and_ground_state": ["The learned potential PET-OMat, first guess at the structure, which DFT may not use (11 atoms): 7 s on 4 vCPUs (Intel Xeon).", "r²SCAN single point, 4 runs (11 atoms, spin-polarised): from 16 s (4×4×4 k-mesh) to 62 s (6×6×6 k-mesh, light settings) on 4 vCPUs (Intel Xeon), summing to 2.8 min.", "r²SCAN single point, 7 runs (spin-polarised): from 12 s to 40 s (both of those: 22 atoms, 108 k-points, light settings) on 16 vCPUs (Intel Xeon), summing to 3.2 min.", "r²SCAN relaxation, 2 runs (spin-polarised): 28 s (11 atoms, 6×6×6 k-mesh, 11 steps) and 33 s (22 atoms, 5×5×5 k-mesh, 5 steps) on 16 vCPUs (Intel Xeon).", "r²SCAN single point with band energies, 3 runs (22 atoms, 200 k-points, spin-polarised): from 42 s (bands at 10 k-points) to 1.9 min (bands at 58 k-points) on 16 vCPUs (Intel Xeon), summing to 4.0 min.", "Together these used 2.4 vCPU-hours."]}}